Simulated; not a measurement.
{"formula": "LiCoAsO4", "space_group": "P2_1/m", "property": "band gap", "method": {"name": "HSE06, without phonons or spin–orbit coupling", "program": "dft", "known_error": "In our tests on 44 magnetic insulators of 3d metals, HSE06 missed the measured gap, mostly an edge of absorption, by 0.7 eV on average, and was usually too wide."}, "notes": ["Whether the gap is direct is judged in the zone of the magnetic cell, which is twice as large as the crystal's primitive cell and folds its bands.", "Excitations within a partly filled d shell can absorb light far below this gap.", "The remaining notes are on the crystal's structure and ground state.", "r²SCAN+U can choose the wrong magnetic order, or give one to a crystal that really has none.", "With a U, an order of the d orbitals can distort a crystal far more than it really does."], "structure": {"cell": {"a": 5.085, "b": 6.247, "c": 5.094, "beta": 113.02}, "sites": [["Li", "2e", 0.3347, 0.25, 0.6658], ["Co", "2a", 0, 0, 0], ["As", "2e", 0.6512, 0.25, 0.3515], ["O", "2e", 0.2865, 0.25, 0.2456], ["O", "2e", 0.7613, 0.25, 0.7168], ["O", "4f", 0.2394, 0.528, 0.7604]], "relaxed_in": "r²SCAN+U (U = 2.3 eV on Co)", "starting_structure": "a calculated one from the Alexandria database"}, "values": {"band_gap_eV": 3.99, "gap_type": "indirect", "least_direct_gap_eV": 4.09, "sizes_of_the_largest_moments_within_atomic_spheres_μB": {"Co": 2.63}}, "ground_state": {"method": "r²SCAN+U", "program": "dft", "energy_above_hull_meV_per_atom": 0, "band_gap_eV": 3.12, "magnetic_order": "antiferromagnetic"}, "notes_on_the_results": {"notes": ["The remaining notes are on the crystal's structure and ground state.", "The crystal's structure is within 0.1 Å of space group Cmcm.", "The crystal's relaxation began in space group Cmcm with 14 atoms in the primitive cell, and didn't keep that symmetry."]}, "run_times": {"this_property": ["HSE06 single point with band energies (28 atoms, 16 k-points, bands at 6 k-points, spin-polarised): 86 s on 16 vCPUs (Intel Xeon)."]}}